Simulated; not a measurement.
{"formula": "NiPd3Si4", "space_group": "P2_1/m", "property": "surface energy and work function", "of": {"face": "(0 1 2)", "termination": "4 Si, with NiPd3 at 0.80 Å beneath it as cut"}, "method": {"name": "r²SCAN on a slab", "program": "dft", "known_error": "In our r²SCAN tests, work functions were 0.2 eV too low on average and up to 0.7 (37 faces of 16 crystals), and five elements' mean surface energies within 21% of measurement; compounds' are untested."}, "notes": ["The slab has no spin, so any moment that Ni would take up at the face is left out.", "The surface stress is rough: in our test on one face of a metal, it went from 0.8 to 1.9 N/m with the mesh and the thickness.", "The cut breaks 15.9 Pd–Si (2.42 to 2.63 Å), 5.3 Ni–Si (2.35 to 2.46 Å), 2.6 Ni–Pd (2.85 Å), 2.6 Pd–Pd (2.83 to 2.94 Å) and 1.3 Si–Si (2.59 Å) bonds per nm², for the two new faces together.", "The slab is bare and stoichiometric. A learned potential (PET-OMat) chose its cut and starting positions, from which r²SCAN relaxed it. A reconstruction may have been missed, and no other thickness was tried."], "values": {"surface_energy_J_per_m2": 1.29, "work_function_eV": 4.8, "tensile_surface_stress_averaged_over_directions_N_per_m": -0.3, "outer_atoms_move_out_from_slab_middle_A": {"Si": {"least": -0.23, "greatest": -0.11}}}, "structure": {"cell": {"a": 5.471, "b": 3.431, "c": 12.009, "beta": 90.19}, "sites": [["Ni", "2e", 0.0029, 0.25, 0.1501], ["Pd", "2e", 0.0065, 0.25, 0.6601], ["Pd", "2e", 0.501, 0.25, 0.0936], ["Pd", "2e", 0.5048, 0.25, 0.5995], ["Si", "2e", 0.1565, 0.25, 0.9619], ["Si", "2e", 0.1767, 0.25, 0.463], ["Si", "2e", 0.6821, 0.25, 0.2787], ["Si", "2e", 0.6971, 0.25, 0.7975]], "relaxed_in": "r²SCAN", "starting_structure": "an ordered model of a disordered alloy, made by putting other elements into a structure from the Materials Project or the Crystallography Open Database and relaxing it with the learned potential PET-OMat", "slab": {"atoms": 64, "thickness_A": 11.9, "surface_cell": {"a": 5.47, "b": 13.83, "gamma": 90.2}}}, "ground_state": {"method": "r²SCAN", "program": "dft", "energy_above_hull_meV_per_atom": 37, "magnetic_order": "none"}, "run_times": {"this_property": ["The learned potential PET-OMat, first guess at the structure, which DFT may not use (16 atoms): 13 s on 4 vCPUs (AMD EPYC).", "The learned potential PET-OMat, screening and relaxations of candidate slabs, 3 runs (at most 112 atoms): from 51 s (1 face) to 4.0 min (15 faces) on 16 vCPUs, summing to 5.8 min.", "r²SCAN relaxation in a fixed cell, 5 runs (cell with vacuum): from 31 s (32 atoms, 33 k-points, 5 steps) to 2.6 min (64 atoms, 18 k-points, 6 steps) on 16 vCPUs (AMD EPYC), summing to 6.9 min.", "r²SCAN single point, 9 runs: from 29 s (16 atoms, 960 k-points) to 2.3 min (64 atoms, 40 k-points, cell with vacuum) on 16 vCPUs (AMD EPYC), summing to 9.9 min.", "Together these used 6.1 vCPU-hours.", "These runs were for 5 cuts of its faces together."]}}